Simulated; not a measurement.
{"title": "Cl₂ breaking the last Si–Si back bond of (*Si)SiBr₃, on Si(100)-(2×1), with one Br on each dimer atom (after 2 Br₂)", "sort": "cleavage of the last back bond", "process": "chemical etching, by neutral molecules or atoms in a vacuum, with no ions, light or solvent", "equation": "(*Si)SiBr₃ + Cl₂(g) → *SiCl + SiBr₃Cl(g)", "notation": "A star marks an atom that is bound to the rest of the solid, a dot a dangling bond, and (g) one molecule or atom in the gas.", "surface": "Si(100)-(2×1), with one Br on each dimer atom. The surface had already been through (*Si)₂(*SiBr)SiBr + Br₂(g) → (*Si)₂SiBr₂ + *SiBr₂. Then came (*Si)₂SiBr₂ + Br₂(g) → (*Si)SiBr₃ + *SiBr. Each earlier step gave the lowest such product that a search found, whatever its barrier. A freer search of one of those steps ended with another bond broken, and the search for this step didn't start from that form, whatever its energy. Br82 also leans on Si49, at 2.7 Å, which the site's formula leaves out. Br84 also leans on Si49, at 2.8 Å, which the site's formula leaves out.", "molecules": ["Cl₂, chlorine"], "series": [{"series": "A molecule breaks one of a surface atom's bonds (the proton's relay: none; the surface: Si(100)-(2×1), with one Br on each dimer atom; the site: 1; the bond: to *Si (a back bond); the atom's end groups: Br₃; the atom's bonds to the solid: 1; the earlier steps: 2 × Br₂)", "what_changes": "the etchant", "here": "Cl₂"}, {"series": "A molecule breaks one of a surface atom's bonds (the etchant: Cl₂; the proton's relay: none; the atom's end groups: Br₃; the atom's bonds to the solid: 1; the earlier steps: 2 × Br₂; the kind of bond: one to the solid)", "what_changes": "the surface and its site", "here": "Si(100)-(2×1), with one Br on each dimer atom; site 1; (*Si)SiBr₃; bond to *Si (a back bond)"}, {"series": "A molecule breaks one of a surface atom's bonds (the etchant: Cl₂; the proton's relay: none; the surface: Si(100)-(2×1), with one Br on each dimer atom; the site: 1; the atom's end groups at first: Br; the kind of bond: one to the solid; the earlier steps' gas: Br₂)", "what_changes": "the number of earlier steps on that atom", "here": "2, (*Si)SiBr₃, bond to *Si (a back bond)"}], "method": {"slab": "The slab was cut from the bulk crystal, with 7 atomic layers and an H-capped back. The lowest 2 layers and their H are held. For this record DFT relaxed all but the 32 held atoms of the slab's 84 (Si₅₆H₁₆Br₁₂), in a periodic cell of 10.87 by 10.87 Å at 90° (1.18 nm²) that is 25 Å high. The cell's sides and the held atoms' places were set beforehand, with our DFT code, another plane-wave PAW code.", "dft": "Plane-wave PAW DFT in VASP 6.6.1, with a cutoff of 500 eV, a 2×2 mesh of k-points shifted from Γ by 0.5 and 0.5 of a step, Gaussian smearing of 0.01 eV and a dipole correction. Each gas is one molecule in a box, at the same cutoff. The PAW datasets are VASP's Br_GW, Cl_h, H_GW and Si, whose projectors are applied in real space on slabs. Structures were converged on r²SCAN+rVV10's own forces, to 0.03 eV/Å unless a doubt says otherwise, by our optimiser, in which a learned potential only chooses the next point. Each energy is then a single point from a fresh start, with its total moment held at a whole number. Where a closed shell on a slab had orbitals that polarise easily, or a narrow gap, a start with opposed moments was tried too, and a triplet if that won, if the gap was narrow or, in r²SCAN+rVV10, if one atom had filled and empty levels close together. A molecule with a small gap was tried at other total moments. Other methods began from r²SCAN+rVV10's moments, and on a slab kept an open shell's total. The lowest state is given, and that search can miss a lower one. The values in HSE06-D3(BJ), rev-vdW-DF2 and RPBE are such single points on r²SCAN+rVV10's structures, and not those methods' own minima or saddles. RPBE has no dispersion term, so can put a state that dispersion binds, as it does a large adsorbed molecule, far too high. Short launches in RPBE start each run, seed its spins, and print the charges of r²SCAN+rVV10's orbitals, which they then hold still. Their energies and forces, of which VASP can warn, aren't used. HSE06's exact exchange is on VASP's coarser grid (PRECFOCK = Fast), which by an estimate puts about 1% of such cases off by 0.02 to 0.05 eV, or over 10% of a small value.", "search": "Paths were searched with the potential PET-MAD (PET-MAD-S 1.6, learned from r²SCAN without spin), with D3(BJ) added. From 1 choice of reacting atoms it relaxed 80 poses with the bonds half made, tried to climb from 7 of them to saddles, and drove the bonds from 26 other starts, and found 0 paths. A path, or another reaction altogether, may exist. Beside those counts, a second search from 26 new starts, with another learned potential, offered DFT no further path. Paths that begin after some other reaction were refused. That was so for 11 of the first search's tries, so another reaction may come first. The lowest product was also sought by a second search, from new starts. A further try sought open lines along which to lead the etchant to the bond, but none looked promising in PET-MAD, so DFT followed none.", "zero_point_terms": "They are harmonic, from the vibrations of 12 atoms at and around the reacting bonds, with all the others held. DFT's are from central differences of 0.03 Å, which soften the turning of an X–H, so that a free H₂'s or HF's reads up to about 200i cm⁻¹. "}, "known_errors": ["Where 17 saddles from the same search were set against experiments, mostly for small molecules on silicon and metals, r²SCAN+rVV10's energy from the gas was off by 0.38 eV on average (70% of their mean size), and too low in 16. Against seven measured activation energies of eliminations from silanes, halodisilanes and germanes in the gas, r²SCAN+rVV10 with zero-point terms was off by 0.18 eV on average (8%), and missed our mark on the changes between like reactions (0.28 eV off, or about 100% of their mean size). On those molecules ωB97M-V (7%) and CCSD(T) (5%) met our marks. The highest step of one atom's removal didn't predict the measured activation energies of eight whole etches of Si and SiO₂, and missed our mark. Three of those, all by halogens or their atoms, had a stage for which no path to a stable product was found, and the other five were off by 0.8 eV on average (about 80%). These checks, and any counts of repeated searches, are from calculations in our DFT code, another code. The quickest 26 of 28 steps that were searched afresh in both codes had the same sort of outcome, though in one a search found only a part of the path. Their r²SCAN+rVV10 barriers and other energies differed by a mean 0.018 eV (under 2%), and by at most 0.05 eV but for two reaction energies (0.13 and 0.28 eV), whose searches probably found different products. The other 2 weren't compared.", "In a random 44 steps with a whole barrier, a harder search from another seed moved that by a mean 0.04 eV (3%), and lowered no highest saddle by over 0.05 eV, but in two it found only a barrier 0.3 or 0.5 eV (5 or 48%) higher. Of eight with a partial or stray path, it lowered one by 1.05 eV (75% of those barriers' mean). Of 11 with no barrier, it gave a saddle in one. ", "Energies are electronic ones, extrapolated to no smearing, with no zero-point, thermal or entropy terms and no spin–orbit coupling. They hold for this slab and coverage, and the slab's size wasn't varied for this case.", "A surface that earlier steps prepared may not be in its lowest form. ", "The earlier steps leave the group in a pit, where its neighbours' new atoms can press on it, and its leaving relieves that strain. "], "doubts": ["In this step both of the molecule's halves form new bonds. A step in which one atom is taken and the rest escapes as a radical wasn't searched, and may be easier.", "Some of these results are doubtful; see the notes after them."], "reacting_bonds": {"mechanism_searched": "The reacting Si atom gains Cl, and the Si atom from which it parts gains Cl.", "where_the_product's_search_began": "directly", "bonds_to_form": ["Si49–Cl85", "Si48–Cl86"], "bonds_to_break": ["Cl85–Cl86", "Si49–Si48"]}, "outcome": "No path for this step was found, so the barrier is unknown. The search ended thus: “The search with the potential found no path.” The product is the lowest that a separate search with the potential found, relaxed by DFT.", "values": [{"quantity": "barrier", "definition": "No path was found.", "eV": null}, {"quantity": "reaction energy", "definition": "The energy of the products apart less that of the reactants apart. It's negative where the step releases energy.", "eV": {"r²SCAN+rVV10": -5.45, "HSE06-D3(BJ)": -4.8, "rev-vdW-DF2": -4.8, "RPBE": -6.46}, "agreement": "The slab's 3 methods with dispersion agree on the sign, and span 0.65 eV, or 12% of r²SCAN+rVV10's value. RPBE, without dispersion, has the same sign as r²SCAN+rVV10.", "zero_point_term_to_add_eV": {"r²SCAN+rVV10": 0.05}}], "states": {"about": "All of these are r²SCAN+rVV10's, unless a key names another method. An atom's number is its place in the cell, and a bonded neighbour is any atom within about 1.3 times the sum of the covalent radii, which at a saddle can be a mere contact. A slab's gap and edges are those of the whole thin slab at its k-points, surface states and underside included, so they aren't the material's own. Those points omit Γ, so they can overstate even the slab's gap, and serve only to compare states. Where a molecule has no bound empty level, its LUMO is a state of its box. The dipole is the whole cell's, and is positive where its positive end is on top. Bader's charges are left out where their basins were doubtful, and on a slab with covalent bonds between like atoms, where their signs can mislead. Hirshfeld's are on another scale, and are usually several times smaller. ", "in_order": [{"state": "the surface before the step", "is": "a minimum", "lengths_Å": {"Si49–Si48": 2.52}, "bonded_neighbours_Å": {"Si48": "Si56 2.37, Si36 2.42, Si33 2.47, Si49 2.52", "Si49": "Br83 2.24, Br81 2.25, Br73 2.31, Br82 2.66, Br84 2.79, Si48 2.52"}, "hirshfeld_charges_e": {"Si48": -0.01, "Si49": 0.16}, "gap_eV": {"r²SCAN+rVV10": 1.59, "HSE06-D3(BJ)": 2.04}, "band_edges_from_the_vacuum_eV": {"r²SCAN+rVV10": {"highest_filled": -6.15, "lowest_empty": -4.56}, "HSE06-D3(BJ)": {"highest_filled": -6.44, "lowest_empty": -4.39}}, "dipole_e_Å": -0.6}, {"state": "the arriving gas", "is": "a molecule of Cl₂", "lengths_Å": {"Cl85–Cl86": 1.99}, "bonded_neighbours_Å": {"Cl85": "Cl86 1.99", "Cl86": "Cl85 1.99"}, "hirshfeld_charges_e": {"Cl85": 0.0, "Cl86": 0.0}, "homo_lumo_gap_eV": {"r²SCAN+rVV10": 3.5, "HSE06-D3(BJ)": 4.8}}, {"state": "the surface after the step", "is": "a minimum", "lengths_Å": {"Si48–Cl86": 2.05}, "bonded_neighbours_Å": {"Si48": "Cl86 2.05, Si36 2.31, Si33 2.32, Si56 2.32", "Cl86": "Si48 2.05"}, "hirshfeld_charges_e": {"Si48": 0.07, "Cl86": -0.05}, "gap_eV": {"r²SCAN+rVV10": 1.51, "HSE06-D3(BJ)": 1.97}, "band_edges_from_the_vacuum_eV": {"r²SCAN+rVV10": {"highest_filled": -5.97, "lowest_empty": -4.46}, "HSE06-D3(BJ)": {"highest_filled": -6.26, "lowest_empty": -4.29}}, "dipole_e_Å": -0.5}, {"state": "the leaving gas", "is": "a molecule of SiBr₃Cl", "lengths_Å": {"Si49–Cl85": 2.03}, "bonded_neighbours_Å": {"Si49": "Cl85 2.03, Br73 2.19, Br81 2.19, Br83 2.19", "Cl85": "Si49 2.03"}, "hirshfeld_charges_e": {"Si49": 0.29, "Cl85": -0.09}, "homo_lumo_gap_eV": {"r²SCAN+rVV10": 5.58, "HSE06-D3(BJ)": 6.3}}]}, "structures": {"about": "Positions in Å of the reacting groups and the atoms that hold them, with the vacuum along +z. The minima and saddles are r²SCAN+rVV10's. The slab is periodic in its plane, so two bonded atoms may be printed a cell apart.", "the surface before the step": "Si33 0.08 5.36 12.65; Si36 2.67 2.78 12.42; Si48 1.39 3.90 14.15; Si49 2.02 4.59 16.49; Si56 0.43 1.92 15.01; Br73 2.63 5.94 18.26; Br81 2.58 2.67 17.53; Br82 4.62 4.69 15.92; Br83 -0.17 4.97 16.71; Br84 2.44 6.94 15.06", "the surface after the step": "Si33 -0.06 5.39 12.28; Si36 2.75 2.69 12.20; Si48 1.22 3.86 13.47; Si56 0.49 2.18 14.90; Br82 4.48 4.14 16.66; Br84 3.16 7.72 15.88; Cl86 2.12 5.22 14.73"}, "notes_on_the_results": {"doubts": ["The layer is crowded, with a Br of the reacting atom 3.07 Å from another atom's, and the energies include that strain or its relief."]}, "run_times": ["search for the lowest product with the learned potential PET-MAD and D3(BJ), 5 runs (82 to 86 atoms): 126 to 410 s each on 16 vCPUs (AMD EPYC, Intel Xeon).", "r²SCAN+rVV10 relaxation in VASP, with the learned potential PET-MAD choosing the steps (80 atoms): 631 s on 16 vCPUs (AMD EPYC).", "r²SCAN+rVV10 single point in VASP, after a rough start in RPBE, 21 runs (80 to 86 atoms): 206 to 445 s each on 32 vCPUs (AMD EPYC, Intel Xeon).", "r²SCAN+rVV10 relaxation of a molecule in VASP, with the learned potential PET-MAD choosing the steps, 4 runs (2 to 5 atoms): 92 to 223 s each on 8 vCPUs (AMD EPYC, Intel Xeon).", "r²SCAN+rVV10 single point of a molecule in VASP, after a rough start in RPBE, 4 runs (2 to 5 atoms): 111 to 199 s each on 8 vCPUs (AMD EPYC, Intel Xeon).", "r²SCAN+rVV10 relaxation in VASP, with the learned potential PET-MAD choosing the steps, 20 runs (81 to 86 atoms): 277 to 965 s each on 32 vCPUs (AMD EPYC, Intel Xeon).", "relaxations with the learned potential PET-MAD and D3(BJ) (84 atoms): 272 s on 8 vCPUs (AMD EPYC).", "search for the step's paths with the learned potential PET-MAD and D3(BJ), 2 runs (86 atoms): 2,563 to 4,981 s each on 16 vCPUs (AMD EPYC, Intel Xeon).", "starts for a second search with the learned potential PET-MAD and D3(BJ), 2 runs (86 atoms): 207 to 241 s each on 8 vCPUs (Intel Xeon).", "searches for saddles and their ends with a learned potential, and not DFT, 2 runs (86 atoms): 196 to 269 s each on one shared H100.", "first guesses at the step's saddles with the learned potential PET-MAD and D3(BJ) (86 atoms): 183 s on 16 vCPUs (Intel Xeon).", "relaxations with a learned potential, and not DFT (81 atoms): 24 s on one shared H100.", "checks of the proposed structures with the learned potential PET-MAD and D3(BJ) (86 atoms): 50 s on 8 vCPUs (AMD EPYC).", "rev-vdW-DF2 single point of a molecule in VASP, after a rough start in RPBE, 2 runs (2 to 5 atoms): 35 to 137 s each on 8 vCPUs (AMD EPYC).", "RPBE single point of a molecule in VASP, after a rough start in RPBE, 2 runs (2 to 5 atoms): 30 to 50 s each on 8 vCPUs (AMD EPYC, Intel Xeon).", "HSE06-D3(BJ) single point of a molecule in VASP, after a rough start in RPBE, 2 runs (2 to 5 atoms): 31 s each on 8 vCPUs (AMD EPYC).", "rev-vdW-DF2 single point in VASP, after a rough start in RPBE, 5 runs (81 to 86 atoms): 337 to 837 s each on 16 vCPUs (AMD EPYC, Intel Xeon).", "RPBE single point in VASP, after a rough start in RPBE, 5 runs (81 to 86 atoms): 141 to 328 s each on 16 vCPUs (AMD EPYC, Intel Xeon).", "HSE06-D3(BJ) single point in VASP, after a rough start in RPBE, 5 runs (81 to 86 atoms): 1,171 to 2,214 s each on 32 vCPUs (AMD EPYC, Intel Xeon).", "r²SCAN+rVV10 force constants by finite differences in VASP, 5 runs (81 to 86 atoms): 3,188 to 5,998 s each on 32 vCPUs (AMD EPYC, Intel Xeon).", "r²SCAN+rVV10 force constants by finite differences in VASP, 2 runs (2 to 5 atoms): 271 to 758 s each on 8 vCPUs (AMD EPYC).", "r²SCAN+rVV10 search for saddles and their ends in VASP, with the learned potential PET-MAD choosing the steps (86 atoms): 12,277 s on 32 vCPUs (AMD EPYC).", "search for open lines to the bond with the learned potential PET-MAD and D3(BJ) (86 atoms): 181 s on 16 vCPUs (Intel Xeon)."]}